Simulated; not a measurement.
{"material": "AgIn₂", "family": "alloyed compounds of solder joints and wire bonds", "design": {"compound": "AgIn2", "pad_additive": "none", "pad_percent": 10, "solder_additive": "none", "solder_percent": 30}, "formula": "AgIn2", "started_from": "a measured structure of the plain compound (Havinga et al., Journal of the Less Common Metals, 1972; Crystallography Open Database 1509415)", "space_group_of_that_start": "I4/mcm", "method": "r²SCAN, at 0 K, with the cell and atoms relaxed and without spin–orbit coupling", "check_against_measurements": {"summary": "For plain compounds the change of volume passed its check against diffraction, where differences between two missed by 1.6 percentage points (root mean square, 106 crystals), or 2.1 for those of Fe and Co (19). So did an additive's effect on it in alloys without Fe or Co, missing by 0.8 in 10 series. The heat was compared with calorimetry on 52 crystals, and on 11 additions, whose effects it missed by 3.7 kJ for each mole of atoms, against a bar of 2.5, and the energy above rivals is unchecked.", "properties": {"change of volume": {"bar": "missed, with an error in an additive's effect of 1.01 percentage points in alloys with Fe or Co, the only ones that missed, against a bar of 1 and 1.7 for predicting no change", "least_change_taken_as_resolved": "2.2 percentage points"}, "heat of reaction": {"bar": "missed, with an error in a change of 11 kJ for each mole of atoms, against a bar of 8 and 27 for predicting no change", "least_change_taken_as_resolved": "11.1 kJ/mol of atoms"}}}, "warnings": "The compound is in the lowest of the ordered structures that were tried, which isn't always the one that is known, and it may form only when hot or under pressure. Most measured compounds of Cu, Ni, Fe and Co give out more heat than is calculated, so a positive heat needn't mean that one doesn't form. The rivals are the elements and a list of binary compounds, calculated in the same way, with no solid solutions or ternary compounds. Phonons aren't tested.", "volume_change_on_forming_from_the_solid_elements_percent": -3.84, "heat_of_formation_kJ_per_mole_of_atoms": -4.21, "energy_above_its_rivals_kJ_per_mole_of_atoms": -1.61, "rivals_lowest_mixture_by_shares_of_the_atoms": {"In": 0.519, "Ag9In4": 0.481}, "largest_move_of_an_atom_on_relaxing_angstrom": 0.01, "largest_strain_of_the_cells_shape_percent": 0.1, "passes_the_test_of_stability": true, "test_of_stability": "On relaxing, no atom moves by over 0.6 Å and the cell's shape strains by at most 12%. The crystal also lies at most 5 kJ for each mole of atoms above its rivals, or, if the compound without additives already lies above its own rivals, at most 5 kJ more than that.", "volume_cubic_angstrom_per_atom": 22.385, "density_g_per_cm3": 8.346, "structure_before_relaxing": {"cell_angstrom": [[-3.4405, 3.4405, 2.81], [3.4405, -3.4405, 2.81], [3.4405, 3.4405, -2.81]], "symbols": ["Ag", "Ag", "In", "In", "In", "In"], "fractional_positions": [[0.25, 0.25, 0.0], [0.75, 0.75, 0.0], [0.6563, 0.1563, 0.8126], [0.3437, 0.8437, 0.1874], [0.1563, 0.3437, 0.5], [0.8437, 0.6563, 0.5]]}, "structure_after_relaxing": {"cell_angstrom": [[-3.45, 3.45, 2.8209], [3.45, -3.45, 2.8209], [3.45, 3.45, -2.8209]], "symbols": ["Ag", "Ag", "In", "In", "In", "In"], "fractional_positions": [[0.25, 0.25, 0.0], [0.75, 0.75, 0.0], [0.65497, 0.15497, 0.80995], [0.34503, 0.84503, 0.19005], [0.15497, 0.34503, 0.5], [0.84503, 0.65497, 0.5]]}, "unused_percentage": "Where the design's additive is \"none\", nothing is added, and the percentage beside it has no effect.", "run_times": ["r²SCAN relaxation of the cell (6 atoms): 48 s on 4 vCPUs (AMD EPYC).", "r²SCAN relaxation of the cell (6 atoms): 233 s on 16 vCPUs (Intel Xeon).", "r²SCAN bands in the DFT code (6 atoms): 24 s on 16 vCPUs (AMD EPYC)."]}